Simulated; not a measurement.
{"formula": "Na2AgTcF8", "space_group": "Cmmm", "property": "effective masses", "method": {"name": "r²SCAN without spin–orbit coupling or phonons, as the bare bands' conductivity masses, averaged over each edge's carriers at 300 K", "program": "The DFT code and BoltzTraP2 26.3.1"}, "notes": ["A carrier's mass is the harmonic mean over directions.", "The distance to the next band is the least at one k-point, among the states within 0.1 eV of the edge.", "The masses are averaged over magnetic domains.", "The moments are held in their order, which a real crystal may have lost at 300 K. Another order, even of nearly the same energy, can halve or double a heavy mass.", "Values are capped at 50 mₑ. A heavier mass is only rough, and the interpolation's noise can make it far too light.", "The remaining notes are on the crystal's structure and ground state.", "r²SCAN can choose the wrong magnetic order, or give one to a crystal that really has none."], "caution": "Some of these results are doubtful; see the notes after them.", "values": {"electron_mass_mₑ": 4.1, "electron_masses_by_direction_mₑ": {"along c": 1.4, "along a": 37, "along b": "over 50"}, "electron_density_of_states_mass_mₑ": 6.3, "effective_density_of_conduction_states_at_300_K_per_cm3": 4e+20, "distance_to_the_next_conduction_band_of_its_spin_eV": 1.81, "hole_mass_mₑ": 35, "hole_masses_by_direction_mₑ": {"along b": 24, "along a": 26, "along c": "over 50"}, "hole_density_of_states_mass_mₑ": 18, "effective_density_of_valence_states_at_300_K_per_cm3": 2e+21, "distance_to_the_next_valence_band_of_its_spin_eV": 0.0}, "structure": {"cell": {"a": 6.84, "b": 7.144, "c": 7.004}, "sites": [["Na", "4k", 0, 0, 0.2475], ["Ag", "2b", 0.5, 0, 0], ["Tc", "2c", 0.5, 0, 0.5], ["F", "4g", 0.2062, 0, 0], ["F", "4h", 0.2173, 0, 0.5], ["F", "8n", 0, 0.3188, 0.2952]], "relaxed_in": "r²SCAN", "starting_structure": "a calculated one from the Alexandria database"}, "ground_state": {"method": "r²SCAN", "program": "dft", "energy_above_hull_meV_per_atom": 21, "magnetic_order": "antiferromagnetic"}, "notes_on_the_results": {"notes": ["Electrons: 1.44 mₑ along c, 37.0 along a and 57 along b, with a harmonic mean of 4.07. Their density-of-states mass, with all bands and valleys, is 6.29 mₑ. At the edge's own wavevector, the next band of its spin lies 1.92 eV higher. Among the states within 0.1 eV of the edge, that vertical distance falls to about 1.81 eV.", "Holes: 24.1 mₑ along b, 26.3 along a and 140 along c, with a harmonic mean of 34.7. Their density-of-states mass, with all bands and valleys, is 18.3 mₑ. At the edge's own wavevector, the next band of its spin lies 0.10 eV lower. Among the states within 0.1 eV of the edge, that vertical distance falls to zero.", "The gap of these bands, 0.67 eV, is well under HSE06's, 2.10, so their edges may be other states than the real ones, or have other shapes.", "The magnetic cell is twice as large as the crystal's primitive cell. That folds the bands, so the next band can be the same one, brought from another wavevector.", "The remaining notes are on the crystal's structure and ground state.", "Without a U, the gap in r²SCAN of a compound with moments on an open d shell can be several times too narrow."], "on_the_method": {"known_error": "We have no test on magnets or on bands as narrow as its electrons' and holes', whose masses depend strongly on the functional, and whose real carriers often hop as small polarons."}}, "run_times": {"this_property": ["r²SCAN single point with band energies, 6 runs (24 atoms, 108 k-points, spin-polarised): from 22 s (bands at 1 k-point) to 3.2 min (bands at 320 k-points) on 16 vCPUs (Intel Xeon), summing to 9.1 min.", "BoltzTraP2, band interpolation and Boltzmann transport (24 atoms, 10 bands, 559 irreducible k-points): 7 s on 4 vCPUs (AMD EPYC).", "Together these used 2.4 vCPU-hours."]}}